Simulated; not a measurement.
{"formula": "Fe3NiN", "space_group": "Pm-3m", "property": "surface energy and work function", "of": {"face": "(1 1 1)", "terminations": ["Fe3Ni, with N at 1.09 Å beneath it as cut", "N, with Fe3Ni at 1.09 Å beneath it as cut"]}, "method": {"name": "r²SCAN on a slab", "program": "dft", "known_error": "In our r²SCAN tests on four faces of Fe and Ni, work functions were 0.25 to 1.0 eV too low, and Fe's mean surface energy matched measurement; other magnets' are untested."}, "notes": ["The slab was started in the crystal's magnetic order, and no other was tried at the face.", "The surface stress is rough: in our test on one face of a metal, it went from 0.8 to 1.9 N/m with the mesh and the thickness.", "The moments are sizes, for each element's outermost atoms, however deep those lie. Each is within a sphere whose radius is about 0.4 of its atom's shortest bond, so a change in that bond at the face changes the value by that alone.", "The cut breaks 24.4 Fe–Fe (2.66 Å), 24.4 Fe–Ni (2.66 Å) and 12.2 Fe–N (1.88 Å) bonds per nm², for the two new faces together.", "The slab's two sides differ, so its energy and stress are their means, and any pair of numbers is in the order of the terminations.", "The slab is bare and stoichiometric. A learned potential (PET-OMat) chose its cut and starting positions, from which r²SCAN relaxed it, with its middle held. A reconstruction may have been missed, and no other thickness was tried.", "The remaining notes are on the crystal's structure and ground state.", "r²SCAN can give a metal moments that are too large, or that the real one lacks, and can choose the wrong order."], "caution": "The crystal's structure or ground state is in some doubt; see the notes after the results.", "structure": {"cell": {"a": 3.766}, "sites": [["Fe", "3c", 0, 0.5, 0.5], ["Ni", "1a", 0, 0, 0], ["N", "1b", 0.5, 0.5, 0.5]], "relaxed_in": "r²SCAN", "starting_structure": "a calculated one from the Materials Project", "slab": {"atoms": 25, "thickness_A": 10.9, "surface_cell": {"a": 5.33, "b": 5.33, "gamma": 60.0}}}, "values": {"mean_surface_energy_J_per_m2": 2.01, "work_function_eV": [4.88, 5.74], "mean_tensile_surface_stress_averaged_over_directions_N_per_m": 2.3, "outer_atoms_move_out_from_slab_middle_A": [{"Fe": -0.07, "Ni": -0.23}, {"N": 0.02}], "moment_within_spheres_of_topmost_atoms_μB": [{"Fe": 2.82, "Ni": 0.91}, {"Fe": 2.67, "Ni": 0.89}], "their_moment_within_spheres_in_the_crystal_μB": [{"Fe": 2.57, "Ni": 0.85}, {"Fe": 2.57, "Ni": 0.85}]}, "ground_state": {"method": "r²SCAN", "program": "dft", "energy_above_hull_meV_per_atom": 57, "magnetic_order": "ferromagnetic"}, "notes_on_the_results": {"notes": ["Another cut of this face gives 1.99 J/m².", "The remaining notes are on the crystal's structure and ground state.", "Learned potentials relaxed some other structures of this formula and put them higher, and DFT didn't calculate them, so one may still be lower."]}, "run_times": {"this_property": ["The learned potential PET-OMat, first guess at the structure, which DFT may not use (5 atoms): 8 s on 4 vCPUs (AMD EPYC).", "The learned potential PET-OMat, screening and relaxations of candidate slabs, 3 runs (at most 96 atoms): from 35 s (1 face) to 2.7 min (7 faces) on 16 vCPUs (AMD EPYC), summing to 4.0 min.", "r²SCAN relaxation in a fixed cell, 5 runs (spin-polarised, cell with vacuum): from 27 s (15 atoms, 100 k-points, 5 steps) to 3.4 min (50 atoms, 28 k-points, 8 steps) on 16 vCPUs (AMD EPYC), summing to 6.8 min.", "r²SCAN single point, 7 runs (spin-polarised): from 22 s (15 atoms, 225 k-points, cell with vacuum) to 2.6 min (50 atoms, 66 k-points, cell with vacuum) on 16 vCPUs (AMD EPYC), summing to 8.9 min.", "r²SCAN single point, 3 runs (5 atoms, spin-polarised): from 26 s (4,050 k-points) to 72 s (4,125 k-points) on 4 vCPUs (AMD EPYC), summing to 2.8 min.", "Together these used 5.5 vCPU-hours.", "These runs were for 5 cuts of its faces together."]}}